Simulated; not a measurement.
{"formula": "Fe2Co3Ge", "space_group": "P-3m1", "property": "shifts of the vibrations at Γ with pressure", "method": {"name": "harmonic modes at Γ, from force constants by displacements in r²SCAN, in cells with 2% less and more volume, with the shape and atoms relaxed, in the same magnetic order", "program": "The DFT code, with our own scripts for the modes and their slopes", "known_error": "In our only test on a metal, Sb, the slope was nearly twice the measured one, while in 14 insulators without moments, half of 62 measured slopes, all under 10 cm⁻¹ per GPa, were met within 0.4."}, "notes": ["A Grüneisen parameter is −d ln ν/d ln V, and a slope is that times the frequency over the bulk modulus, both at zero pressure and 0 K.", "In our tests on 20 non-magnetic metals in r²SCAN, 1.5 times the k-points along each axis changed the highest line's Grüneisen parameter by 3% or less in 18, and by 10 and 14% in the other two.", "In our tests, two codes' Grüneisen parameters differed by up to 0.15 for lines above 170 cm⁻¹, and mostly by up to 0.4 for those from 90 to 150, and none under 90 was compared.", "The k-points can move a metal's low modes far: in our tests a denser mesh raised one by half in one metal, and made a large imaginary one real in another.", "The remaining notes are on the crystal's structure and ground state.", "r²SCAN puts the magnetic metals Cr, Fe and Co too low in energy beside many of their compounds, so one that has been made can seem unstable, most of all where that element is among its competing phases.", "r²SCAN can give a metal moments that are too large, or that the real one lacks, and can choose the wrong order."], "caution": "Some of these results are doubtful; see the notes after them.", "structure": {"cell": {"a": 4.026, "c": 4.959}, "sites": [["Fe", "2d", "1/3", "2/3", 0.1686], ["Co", "1a", 0, 0, 0], ["Co", "2d", "1/3", "2/3", 0.673], ["Ge", "1b", 0, 0, 0.5]], "relaxed_in": "r²SCAN", "starting_structure": "a calculated one from the Alexandria database"}, "values": {"highest_mode_slope_cm-1_per_GPa": 2.6, "highest_mode_gruneisen_parameter": 2.0, "least_gruneisen_parameter_of_modes_from_50_cm-1": 0.85, "modes": [{"frequency_cm-1": 183, "symmetry": "Eu", "allowed_in": "infrared", "gruneisen_parameter": 1.71, "slope_cm-1_per_GPa": 1.5, "kinetic_energy_and_motion": "Ge 52%, Co 28%, Fe 20%"}, {"frequency_cm-1": 185, "symmetry": "A2u", "allowed_in": "infrared", "gruneisen_parameter": 1.46, "slope_cm-1_per_GPa": 1.3, "kinetic_energy_and_motion": "Ge 55%, Co 29%, Fe 16%"}, {"frequency_cm-1": 199, "symmetry": "Eg", "allowed_in": "Raman", "gruneisen_parameter": 1.62, "slope_cm-1_per_GPa": 1.6, "kinetic_energy_and_motion": "Co 58%, Fe 42%"}, {"frequency_cm-1": 207, "symmetry": "A1g", "allowed_in": "Raman", "gruneisen_parameter": 0.85, "slope_cm-1_per_GPa": 0.9, "kinetic_energy_and_motion": "Co 66%, Fe 34%"}, {"frequency_cm-1": 256, "symmetry": "A2u", "allowed_in": "infrared", "gruneisen_parameter": 2.17, "slope_cm-1_per_GPa": 2.7, "kinetic_energy_and_motion": "Fe 51%, Co 46%"}, {"frequency_cm-1": 260, "symmetry": "Eu", "allowed_in": "infrared", "gruneisen_parameter": 2.03, "slope_cm-1_per_GPa": 2.6, "kinetic_energy_and_motion": "Co 69%, Ge 28%; stretches Co–Ge"}, {"frequency_cm-1": 263, "symmetry": "Eu", "allowed_in": "infrared", "gruneisen_parameter": 2.03, "slope_cm-1_per_GPa": 2.6, "kinetic_energy_and_motion": "Co 54%, Fe 46%"}, {"frequency_cm-1": 266, "symmetry": "A1g", "allowed_in": "Raman", "gruneisen_parameter": 2.19, "slope_cm-1_per_GPa": 2.9, "kinetic_energy_and_motion": "Fe 66%, Co 34%"}, {"frequency_cm-1": 268, "symmetry": "A2u", "allowed_in": "infrared", "gruneisen_parameter": 2.13, "slope_cm-1_per_GPa": 2.8, "kinetic_energy_and_motion": "Co 76%, Ge 22%; stretches Co–Ge"}, {"frequency_cm-1": 270, "symmetry": "Eg", "allowed_in": "Raman", "gruneisen_parameter": 2.0, "slope_cm-1_per_GPa": 2.6, "kinetic_energy_and_motion": "Fe 58%, Co 42%"}], "bulk_modulus_GPa": 205, "percent_change_of_axes_for_1_percent_of_volume": {"a": 0.33, "c": 0.35}}, "ground_state": {"method": "r²SCAN", "program": "dft", "energy_above_hull_meV_per_atom": 5, "magnetic_order": "ferromagnetic"}, "notes_on_the_results": {"notes": ["If it's really a metal, free electrons largely hide the infrared lines.", "A separate calculation of its harmonic spectrum, by frozen waves, found no imaginary mode at its own wavevectors."]}, "run_times": {"this_property": ["r²SCAN relaxation in a fixed cell, 5 runs (6 atoms, 1,152 k-points, spin-polarised): from 10 s (1 step) to 13 s (4 steps) on 16 vCPUs (AMD EPYC), summing to 59 s.", "r²SCAN finite-difference Γ-point phonons with their ground state, 3 runs (6 atoms, 1,152 k-points, spin-polarised): 3.3 to 5.7 min each on 16 vCPUs (Intel Xeon), summing to 14 min.", "Together these used 4.1 vCPU-hours."]}}